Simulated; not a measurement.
{"subject": "ZnO with Ta on 2.08% of the Zn sites (8.8×10²⁰ cm⁻³)", "series": ["Dopants on 2.08% of the Zn sites of ZnO (8.8×10²⁰ cm⁻³)", "Ta on Zn in ZnO"], "host": {"name": "ZnO", "space_group": "P6_3mc", "conventional_vectors_ang": {"a": [3.235, 0.0, 0.0], "b": [-1.618, 2.802, 0.0], "c": [0.0, 0.0, 5.212]}, "about": "Its lattice was relaxed beforehand in our DFT code, with r²SCAN.", "conduction_edge_at": "Γ", "valence_edge_at": "Γ"}, "cell": {"about": "One neutral dopant in a periodic cell with the undoped lattice, so the dopants form an ordered array, all of them substitutional, with no pairs, clusters or compensating defects. It doesn't show whether so much can be dissolved, or how much of it would be active in a real sample. In particular, one neutral dopant can't form a negative DX centre by taking another's electron.", "formula": "Zn47O48Ta", "nearest_dopants_apart_ang": 10.4, "vectors_ang": [[0.0, 0.0, -10.423], [-9.706, -5.604, 0.0], [-9.706, 5.604, 0.0]]}, "structure": {"method": "r²SCAN in VASP 6.6.1 (our patched build), on a k-mesh of 3×3×3, through Γ, with our own optimiser. PBEsol first relaxed 7 starts with no symmetry in a cell of 72 atoms: the dopant on its site, with its neighbours moved out or in, with a bond broken in either of two ways, and shaken. r²SCAN then relaxed the lowest few there, each with the symmetry that it nearly had, and the best once more with no symmetry and a bond stretched. That search was repeated in a cell of 32 atoms, where free electrons cost more, and its best form, if new, was tried too. The lowest, and up to five others that might be lower at this concentration, were then relaxed in this cell. A form with less symmetry is taken only if it's lower by about 0.03 eV. In r²SCAN, a dopant whose valence differs from the replaced atom's began with a moment, and unless one is given lost it, or was lower without it. A hybrid's own relaxation, which wasn't run, might trap a carrier that this leaves free.", "known_error": "The search can miss a lower form for a dopant with two or more spare electrons. ", "site": "Zn site, beside 4 O", "point_group": "3m", "keeps_the_site's_symmetry": true, "dopant's_move_ang": 0.07, "bonds_ang": ["O 1.887", "O 1.887", "O 1.887", "O 1.961", "O 2.018"], "the_replaced_atom's_bonds_ang": ["O 1.971", "O 1.971", "O 1.971", "O 1.978"], "atoms_near_the_dopant_ang": ["Ta 0.000 0.000 0.000", "O -1.631 -0.942 -0.119", "O 0.000 1.883 -0.119", "O 1.631 -0.941 -0.119", "O 0.000 0.000 -1.961", "O 0.000 0.000 2.018", "Zn -1.684 -0.972 2.656", "Zn 0.000 1.945 2.656", "Zn 1.684 -0.972 2.656", "Zn -3.358 0.039 0.128", "Zn 1.645 -2.927 0.128", "Zn -1.645 -2.927 0.128", "Zn 1.713 2.888 0.128", "Zn -1.713 2.888 0.128", "Zn 3.358 0.039 0.128", "Zn -1.434 -0.828 -3.084", "Zn 0.000 1.655 -3.084", "Zn 1.434 -0.828 -3.084", "O 0.000 -3.717 -0.564", "O 3.219 1.859 -0.564", "O -3.219 1.859 -0.564", "O -3.275 0.023 2.091", "O 1.617 -2.848 2.091", "O -1.617 -2.848 2.091", "O 1.657 2.825 2.091", "O -1.657 2.825 2.091", "O 3.275 0.023 2.091"], "other_forms": [{"energy_over_it_eV": 0.5, "site": "Zn site, beside 4 O", "point_group": "m", "keeps_the_site's_symmetry": false, "dopant's_move_ang": 0.06, "bonds_ang": ["O 1.929", "O 1.929", "O 1.939", "O 1.945"], "moment_bohr_magnetons": 0.9}]}, "lattice_strain": {"method": "r²SCAN in VASP 6.6.1 (our patched build): the doped cell's stress, less the undoped cell's and corrected for the plane waves' cutoff and the forces left on its atoms, over the host's stiffness. This is the strain that would free the cell, to first order, averaged over the dopant's orientations. It includes the free carriers' own effect. The bands below are at the undoped lattice, and the gap's further change is the undoped host's under this strain, in r²SCAN.", "known_error": "Against measured lattices, for 17 dopants in Si, Ge, diamond, GaAs, GaSb and two oxides, the median error in the strain over the dopants' density was 0.25 Å³, or 9%, with every sign right, which passed our check. In those oxides, Nb's in SrTiO₃ was 1% too large, and Sn's in In₂O₃ 37% too small. It has no layered host.", "mean_linear_strain_percent": 0.473, "by_axis_percent": {"across c": -0.099, "along c": 1.616}, "linear_strain_over_the_dopants'_density_ang3": 5.36, "gap's_further_change_eV": -0.042}, "bands": {"method": "Each method is a self-consistent run in VASP 6.6.1 (our patched build) on the structure above, with a Gaussian smearing of 0.08 eV and no spin–orbit coupling. Our own script unfolds its orbitals by projecting them on the host's Bloch states. A doped cell's band edge is where most of the weight of the host's edge state has gone, so the dopant's own states may lie in the gap beyond it. Where the dopant splits degenerate states, an edge or valley is the mean of those that fold onto one k-point of the cell. Changes are from the same cell with no dopant, and an edge's own shift is against the mean potential at the cores of the host's atoms beyond the dopant's neighbours. A share on an atom is that of the weight within all the atoms' spheres. Carriers count as free where over half of their orbital (or 35%, if that gives a whole number of them) lies on the host's few states nearest the edge, or nearly all on its nearest dozen, and the edge itself holds some. Two filled orbitals that share one such state evenly count as one. The plane waves reach 430 eV, with the PAW files O_GW, Ta_pv and Zn_GW. The undoped host's Fermi surface for that many carriers comes from fine k-meshes of its primitive cell, in the same method, at 0 K, and gives the rigid bands' values. The unfolded band's shift and slope at one pair of k-points then give the values with the dopant, and those with the same carriers in a uniform background in its place. Those points lie away from the array's Bragg planes, on HSE06's surface for the nearest of 0.5, 1, 2 or 3 carriers in the cell. An ordered array also slows an orbital just by mixing in the host's states that it folds nearby, as a random alloy wouldn't. So the slope is divided by that which the same mixture of up to 14 of the nearest would have in the rigid bands. The Fermi level and the edges keep the array's repulsion between those states, except among nearly level ones, whose mean is taken. The optical mass is ne²/ε₀ωp², with ωp unscreened, so a measured plasma edge lies lower by about √ε∞. It has no enhancement by phonons. None of these functionals has the carriers' dynamical screening, which narrows a real doped crystal's gap, and only the hybrid has part of their exchange. The absorption edge is the lowest vertical transition that the carriers don't block, whether or not it's allowed, with no excitons or band tails. The band that holds no carriers is taken to shift as its edge does. The array folds host states near the conduction edge onto each other, and the dopant's self-consistent potential mixes them. The scattering potential is the root-mean-square matrix element between those that first become nearly level, about 1.05 eV from the edge and 0.60 Å⁻¹ apart, times the cell's volume. Where a second band is nearly level at the same wavevector, the mean includes the element with it too, which may be zero by symmetry. In the Born approximation the rate of scattering between them goes as its square. It isn't a mobility, and says nothing of scattering between other states. It's left out where the dopant mixes them strongly with further levels. Levels are from the doped cell's valence edge, and their ranges are over the k-points that were run. The dopant's own are the states with over a quarter of their weight on it, within the energies that were looked at. For these levels, an edge that isn't well defined is taken as the undoped cell's, aligned by the potential at the cores, or, in a cell with no free carriers or partly filled band, as its lowest empty level, if that is higher.", "known_error": "The masses missed our check against measured plasma energies: for 10 pairs of host and dopant, HSE06's median error was 32%, and the meta-GGAs' 19 to 34%. In HSE06, Mo in In₂O₃ got no mass, and counts as a miss. P in Ge was within 1%, Sn in In₂O₃ about 10% too light, C in GaAs 45% too heavy, and Nb in SrTiO₃ 65% too light. Two labs' masses for Al in ZnO themselves differ by a factor of 1.8. The rise of the absorption edge, or of the Fermi level over the valence edge, missed our check: for 10 donors in oxides and GaN, HSE06's was always above the measured one, by a median of 0.24 eV, or 82%, and the meta-GGAs' by 0.23 to 0.29 eV. It had the right order in 39 of the 41 pairs of one lab's samples that differ by over 0.05 eV. The gap's narrowing by carriers missed our check: for Si in β-Ga₂O₃ and Zn in GaAs, HSE06 gave only about 12% of that inferred from measurements, and the meta-GGAs about 5%. Which of a dopant's carriers are bound, and its own levels, weren't checked against measurements, and one dopant in a cell can't be a mixture of charge states. Mo on 6.25% of In₂O₃'s In sites has no free electrons here in HSE06, though measured Mo-doped films have 2 to 5×10²⁰ cm⁻³. In our tests on F in ZnO and Al in Si, a cutoff of 620 eV with finer grids moved the meta-GGAs' change of gap, Fermi level and mass by at most 1%. For Al in 54 atoms of Si, a finer k-mesh moved HSE06's by 3%, 1% and under 1%. The array's shape matters. For 147 dopants in two shapes of cell, scaled to one concentration, r²SCAN's change of gap differed by a median of 0.012 eV (28% of it), and for one in ten by over 0.04 eV, or more than its own size. Between two shapes of cell, for 120 donors and acceptors in r²SCAN, the dopant's effect on the Fermi level differed by a median of 0.006 eV (2% of its depth), and for one in ten by over 0.04 eV (9%). Its effect on the mass differed by under 4% of the mass for nine in ten.", "HSE06, a screened hybrid": {"k_mesh": "2×2×2, shifted off Γ", "spin": "It was run without spin.", "outcome": "The dopant mixes so strongly with the host's conduction band that its electrons are neither clearly free nor clearly bound, so they are given no number, Fermi level or mass.", "undoped_gap_eV": 2.513, "conduction_edge": {"note": "It isn't well defined, since the dopant spreads its weight over levels that lie well apart.", "split_between": [{"shift_eV": -0.996, "weight_percent": 38}, {"shift_eV": 0.524, "weight_percent": 57}]}, "valence_edge": {"shift_eV": -0.043, "weight_kept_percent": 82, "on_the_dopant_percent": 0.1}, "conduction_band_at_the_level_that_one_electron_for_each_dopant_would_reach": {"slope_over_the_undoped_band's": 0.88, "with_only_the_seven_nearest_put_down_to_the_array": 0.87, "with_the_array's_own_slowing": 0.7, "weight_kept_percent": 75, "on_the_dopant_percent": 1.7, "mostly_in_its_shell": "d", "on_the_replaced_atom_when_undoped_percent": 1.0}, "impurity_bands_in_the_gap": [{"mean_eV": 1.85, "range_eV": [1.56, 1.9], "filled_percent": 100, "on_the_dopant_percent": 3, "on_its_neighbours_percent": 2, "can_hold_electrons": 2}], "dopant's_own_levels": [{"shell": "d", "lies": "in the conduction band", "mean_eV": 4.89, "range_eV": [4.84, 4.93], "filled_percent": 0, "on_the_dopant_percent": 35}, {"shell": "d", "lies": "in the conduction band", "mean_eV": 5.39, "range_eV": [5.32, 5.56], "filled_percent": 0, "on_the_dopant_percent": 48}], "energies_looked_at_eV": [-1.1, 6.1]}, "r²SCAN, a meta-GGA": {"k_mesh": "3×3×3, through Γ", "spin": "It was run without spin.", "outcome": "The dopant mixes so strongly with the host's conduction band that its electrons are neither clearly free nor clearly bound, so they are given no number, Fermi level or mass.", "undoped_gap_eV": 1.232, "conduction_edge": {"note": "It isn't well defined, since the dopant spreads its weight over levels that lie well apart.", "split_between": [{"shift_eV": -0.452, "weight_percent": 56}, {"shift_eV": 0.758, "weight_percent": 39}]}, "valence_edge": {"shift_eV": -0.036, "weight_kept_percent": 82, "on_the_dopant_percent": 0.1}, "conduction_band_at_the_level_that_one_electron_for_each_dopant_would_reach": {"slope_over_the_undoped_band's": 0.85, "with_only_the_seven_nearest_put_down_to_the_array": 0.84, "with_the_array's_own_slowing": 0.66, "weight_kept_percent": 70, "on_the_dopant_percent": 1.8, "mostly_in_its_shell": "d", "on_the_replaced_atom_when_undoped_percent": 0.9}, "dopant's_own_levels": [{"shell": "d", "lies": "in the conduction band", "mean_eV": 3.94, "range_eV": [3.57, 4.36], "filled_percent": 0, "on_the_dopant_percent": 44}], "energies_looked_at_eV": [-1.2, 4.8]}, "TASK, a meta-GGA made for band gaps": {"k_mesh": "3×3×3, through Γ", "spin": "It was run without spin.", "outcome": "Each dopant gives 1 free electron to the host's conduction band, or 8.8×10²⁰ cm⁻³.", "undoped_gap_eV": 2.066, "gap_change_eV": 0.571, "conduction_edge": {"shift_eV": 0.537, "weight_kept_percent": 61, "on_the_dopant_percent": 1.7, "split_between": [{"shift_eV": -0.928, "weight_percent": 34}, {"shift_eV": 0.537, "weight_percent": 61}]}, "valence_edge": {"shift_eV": -0.034, "weight_kept_percent": 82, "on_the_dopant_percent": 0.1}, "free_electrons": {"with_the_dopant": {"fermi_level_above_the_conduction_edge_eV": 0.57, "fermi_level_above_the_valence_edge_eV": 3.206, "absorption_edge's_rise_eV": 1.255, "optical_mass_in_electron_masses": 0.507, "unscreened_plasma_energy_eV": 1.55}, "undoped_in_a_uniform_background": {"gap_change_eV": -0.045, "fermi_level_above_the_conduction_edge_eV": 0.987, "absorption_edge's_rise_eV": 1.056, "optical_mass_in_electron_masses": 0.431, "unscreened_plasma_energy_eV": 1.68}, "undoped_with_rigid_bands": {"fermi_level_above_the_conduction_edge_eV": 0.979, "absorption_edge's_rise_eV": 1.094, "optical_mass_in_electron_masses": 0.432, "optical_mass_by_axis": {"across c": 0.439, "along c": 0.419}, "unscreened_plasma_energy_eV": 1.68, "states_at_the_fermi_level_per_eV_cm3": 1.7e+21}}, "band_at_the_fermi_surface": {"slope_over_the_undoped_band's": 0.85, "with_only_the_seven_nearest_put_down_to_the_array": 0.85, "with_the_array's_own_slowing": 0.68, "weight_kept_percent": 74, "on_the_dopant_percent": 2.3, "mostly_in_its_shell": "d", "on_the_replaced_atom_when_undoped_percent": 1.0}, "scattering_potential_for_electrons_eV_ang3": 210.0, "impurity_bands_in_the_gap": [{"mean_eV": 1.43, "range_eV": [1.17, 1.49], "filled_percent": 100, "on_the_dopant_percent": 3, "on_its_neighbours_percent": 2, "can_hold_electrons": 2}], "dopant's_own_levels": [{"shell": "d", "lies": "in the conduction band", "mean_eV": 4.42, "range_eV": [4.13, 4.98], "filled_percent": 0, "on_the_dopant_percent": 50}, {"shell": "d", "lies": "in the conduction band", "mean_eV": 5.79, "range_eV": [5.68, 6.1], "filled_percent": 0, "on_the_dopant_percent": 53}], "energies_looked_at_eV": [-1.2, 6.1]}, "LAK, a meta-GGA made for gaps and bonding": {"k_mesh": "3×3×3, through Γ", "spin": "It was run without spin.", "outcome": "Each dopant gives 1 free electron to the host's conduction band, or 8.8×10²⁰ cm⁻³.", "undoped_gap_eV": 1.462, "conduction_edge": {"note": "It isn't well defined, since the dopant spreads its weight over levels that lie well apart.", "split_between": [{"shift_eV": -0.554, "weight_percent": 49}, {"shift_eV": 0.678, "weight_percent": 46}]}, "valence_edge": {"shift_eV": -0.038, "weight_kept_percent": 82, "on_the_dopant_percent": 0.1}, "free_electrons": {"with_the_dopant": {"fermi_level_above_the_valence_edge_eV": 2.689, "absorption_edge's_rise_eV": 1.338, "optical_mass_in_electron_masses": 0.51, "unscreened_plasma_energy_eV": 1.54}, "undoped_in_a_uniform_background": {"gap_change_eV": -0.006, "fermi_level_above_the_conduction_edge_eV": 1.026, "absorption_edge's_rise_eV": 1.131, "optical_mass_in_electron_masses": 0.437, "unscreened_plasma_energy_eV": 1.67}, "undoped_with_rigid_bands": {"fermi_level_above_the_conduction_edge_eV": 1.024, "absorption_edge's_rise_eV": 1.136, "optical_mass_in_electron_masses": 0.438, "optical_mass_by_axis": {"across c": 0.443, "along c": 0.427}, "unscreened_plasma_energy_eV": 1.67, "states_at_the_fermi_level_per_eV_cm3": 1.7e+21}}, "band_at_the_fermi_surface": {"slope_over_the_undoped_band's": 0.86, "with_only_the_seven_nearest_put_down_to_the_array": 0.85, "with_the_array's_own_slowing": 0.68, "weight_kept_percent": 73, "on_the_dopant_percent": 1.8, "mostly_in_its_shell": "d", "on_the_replaced_atom_when_undoped_percent": 0.9}, "impurity_bands_in_the_gap": [{"mean_eV": 1.3, "range_eV": [0.95, 1.39], "filled_percent": 100, "on_the_dopant_percent": 3, "on_its_neighbours_percent": 2, "can_hold_electrons": 2}], "dopant's_own_levels": [{"shell": "d", "lies": "in the conduction band", "mean_eV": 4.14, "range_eV": [3.77, 4.56], "filled_percent": 0, "on_the_dopant_percent": 46}], "energies_looked_at_eV": [-1.2, 5.0]}, "agreement": "The methods that give one agree on the number of free carriers. Against the rigid bands', the optical mass rises in TASK and LAK."}, "run_times": ["PBEsol relaxation of a doped cell in VASP, 8 runs (72 atoms): 433 to 2,161 s each on 16 vCPUs (AMD EPYC).", "r²SCAN relaxation of a doped cell in VASP, 18 runs (32 to 96 atoms): 320 to 8,799 s each on 32 vCPUs (AMD EPYC, Intel Xeon).", "PBEsol relaxation of a doped cell in VASP, 8 runs (32 atoms): 63 to 728 s each on 8 vCPUs (AMD EPYC, Intel Xeon).", "r²SCAN relaxation of a doped cell in VASP, 4 runs (32 atoms): 1,365 to 2,776 s each on 16 vCPUs (AMD EPYC, Intel Xeon).", "r²SCAN bands of the doped cell in VASP (96 atoms): 956 s on 32 vCPUs (AMD EPYC).", "r²SCAN bands of the undoped cell in VASP (96 atoms): 664 s on 32 vCPUs (AMD EPYC).", "r²SCAN bands of the undoped cell with carriers in a uniform background in VASP (96 atoms): 846 s on 32 vCPUs (AMD EPYC).", "TASK bands of the doped cell in VASP (96 atoms): 1,281 s on 32 vCPUs (Intel Xeon).", "TASK bands of the undoped cell in VASP (96 atoms): 1,267 s on 32 vCPUs (AMD EPYC).", "TASK bands of the undoped cell with carriers in a uniform background in VASP (96 atoms): 1,005 s on 32 vCPUs (AMD EPYC).", "LAK bands of the doped cell in VASP (96 atoms): 525 s on 32 vCPUs (AMD EPYC).", "LAK bands of the undoped cell in VASP (96 atoms): 598 s on 32 vCPUs (AMD EPYC).", "LAK bands of the undoped cell with carriers in a uniform background in VASP (96 atoms): 1,056 s on 32 vCPUs (AMD EPYC).", "HSE06 bands of the doped cell in VASP (96 atoms): 8,716 s on 32 vCPUs (AMD EPYC).", "HSE06 bands of the undoped cell in VASP (96 atoms): 7,174 s on 32 vCPUs (AMD EPYC).", "HSE06 bands of the undoped cell with carriers in a uniform background in VASP (96 atoms): 9,400 s on 32 vCPUs (AMD EPYC).", "r²SCAN stress of the doped cell in VASP (96 atoms): 1,854 s on 32 vCPUs (AMD EPYC).", "r²SCAN stress of the undoped cell in VASP (96 atoms): 1,824 s on 32 vCPUs (AMD EPYC)."]}